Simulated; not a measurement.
{"formula": "Cs2TaI2Br4", "space_group": "I4/mmm", "property": "refractive index and optical absorption", "method": {"name": "r²SCAN+rVV10 by independent particles, moved to HSE06's gap, without excitons, local fields, phonons or spin–orbit coupling", "program": "dft", "known_error": "We have no test on magnets, and in our tests on 54 other crystals with direct gaps over 1.2 eV, it missed the refractive index measured below the gap by 3% on average."}, "notes": ["Spin–orbit coupling, which is left out, may change the gap and this spectrum.", "The onsets share the error of HSE06's gap. In our one test on a magnet of a 4d or 5d metal HSE06's gap was about 2 eV wider than the measured one, and in 44 magnetic insulators of 3d metals it missed by 0.7 eV on average.", "Coordinates of k are in the reciprocal axes of the conventional cell.", "The remaining notes are on the crystal's structure and ground state.", "Without a U, the gap in r²SCAN+rVV10 of a compound with moments on an open d shell can be several times too narrow.", "The magnetic orders were compared without spin–orbit coupling, which is strong on Ta, and can change which is lowest.", "r²SCAN+rVV10 can choose the wrong magnetic order, or give one to a crystal that really has none."], "caution": "Some of these results are doubtful; see the notes after them.", "values": {"refractive_index_at_long_wavelengths": 2.08, "electronic_permittivity": 4.31, "refractive_index_at_589_nm": 1.96, "refractive_index_at_589_nm_by_polarisation": {"across c": 1.97, "along c": 1.96}, "birefringence_at_long_wavelengths": 0.111, "birefringence_at_589_nm": 0.018, "abbe_number": null, "onset_of_direct_absorption_at_1_per_μm_eV": 1.42, "onset_above_band_gap_eV": 0.51, "onset_of_direct_absorption_at_10_per_μm_eV": 1.48, "direct_absorption_at_589_nm_per_μm": 0, "efficiency_of_an_ideal_solar_cell_0.5_μm_thick_by_direct_absorption_percent": 7.7}, "structure": {"cell": {"a": 7.782, "c": 10.993}, "sites": [["Cs", "4d", 0, 0.5, 0.25], ["Ta", "2a", 0, 0, 0], ["I", "4e", 0, 0, 0.2557], ["Br", "8h", 0.2331, 0.2331, 0]], "relaxed_in": "r²SCAN+rVV10", "starting_structure": "a calculated one from the Alexandria database"}, "ground_state": {"method": "r²SCAN+rVV10", "program": "dft", "energy_above_hull_meV_per_atom": 3, "magnetic_order": "ferromagnetic", "kind_of_order_is_decided_in_this_method": false}, "notes_on_the_results": {"notes": ["Every transition is moved up by 0.87 eV, which makes the least direct gap 1.03 eV, as in HSE06. The band gap in HSE06 is 0.90 eV, and without phonons nothing is absorbed between the two.", "The transition across r²SCAN+rVV10's least direct gap, at the zone-boundary point k = (0, 0, 1), is forbidden or nearly so: its Kane energy 2|p|²/m is under 0.01 eV. No transition at that point up to 3.0 eV higher has a mean Kane energy of 1 eV.", "Direct absorption that is under 1 per μm, but can still matter in a thick piece, begins at the least direct gap of 1.03 eV.", "The polarisations' onsets lie close together: their spread, from where one reaches 1 per μm to where all do, is 0.05 eV.", "Up to 8 eV, the mean ε₂, smoothed by 0.1 eV, has peaks of 3.1 at 1.5 eV, 2.1 at 3.8 eV, 3.1 at 4.7 eV and 3.2 at 6.0 eV.", "The mean index rises by 0.2289 from 656 to 486 nm, for an Abbe number of 4.2, which doesn't count, since the crystal absorbs at or near those wavelengths.", "Sunlight (AM1.5G) offers 52.1 mA/cm² above the band gap of 0.90 eV, of which a film 500 nm thick on a mirror, with no reflection at its front, absorbs 14.3 by direct transitions. With only the radiative loss of a perfect absorber with that gap, a film's efficiency would be 7.7%. That is as uncertain as the absorption near the edge.", "The shift exceeds the gap that it corrects, so the strength of the absorption near the edge is uncertain. Where that absorption is strong, the index is uncertain too, even at long wavelengths. In a magnet one shift for all transitions is crude, and those within an ion's own shell, which colour many such crystals, are missing. Its magnetic order, with its orbitals, has less symmetry than the given structure, and so adds to any difference between polarisations. Domains, or warmth, would average that part out. If p, d or f levels of I form a band edge, spin–orbit coupling mixes them, which can brighten a weak or forbidden transition, though not one that parity forbids.", "The order of its spins splits polarisations that the given structure makes alike, so the spread of the onsets is unsure, and the birefringence may owe something to that order.", "The remaining notes are on the crystal's structure and ground state.", "The magnetic order is undecided, since the lowest states are too close to rank with confidence. The spins lie 7.8 Å or more apart and hardly couple, so they would be paramagnetic at all but the lowest temperatures.", "A distortion to a lower symmetry strains the crystal by up to 0.2% and shifts atoms by up to 0.02 Å, which is averaged out in the structure that is given."]}, "run_times": {"this_property": ["HSE06 single point with band energies, 2 runs (9 atoms, 3×3×3 k-mesh, bands at 5 k-points, spin-polarised): 17 to 20 s each on 16 vCPUs (AMD EPYC).", "PBEsol+U single point, 2 runs (9 atoms, 2×2×2 k-mesh, spin-polarised): 5 to 12 s each on 4 vCPUs.", "PBEsol+U search for the lowest filling of the orbitals (9 atoms, 2×2×2 k-mesh, spin-polarised, light settings): 43 s on 4 vCPUs (Intel Xeon).", "r²SCAN+rVV10 single point with independent-particle optics (9 atoms, 5×5×5 k-mesh, 109 bands, k·p interpolation between the k-points, spin-polarised): 27 s on 16 vCPUs (AMD EPYC).", "r²SCAN+rVV10 single point with independent-particle optics (9 atoms, 5×5×5 k-mesh, 1 k-point for the optics, 18 empty bands, spin-polarised): 45 s on 16 vCPUs (Intel Xeon).", "Together these used 33 vCPU-minutes."]}}